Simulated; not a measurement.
{"formula": "NbV2O6", "space_group": "P1", "property": "band gap", "method": {"name": "HSE06, without phonons or spin–orbit coupling", "program": "dft", "known_error": "In our tests on seven magnetic oxides of Ti or V, HSE06's gap was 0.9 to 2.2 eV wider than the measured one."}, "notes": ["Whether the gap is direct is judged in the zone of the magnetic cell, which is twice as large as the crystal's primitive cell and folds its bands.", "HSE06 can hold up moments and open a false gap in a compound that is really a metal, as many with one d electron or a mixed valence are.", "The remaining notes are on the crystal's structure and ground state.", "r²SCAN+U can choose the wrong magnetic order, or give one to a crystal that really has none."], "values": {"band_gap_eV": 2.4, "gap_type": "indirect", "least_direct_gap_eV": 2.44, "sizes_of_the_largest_moments_within_atomic_spheres_μB": {"V": 1.48}}, "structure": {"cell": {"a": 3.711, "b": 5.093, "c": 6.162, "alpha": 67.98, "beta": 78.98, "gamma": 73.45}, "sites": [["Nb", "1a", 0, 0, 0], ["V", "1a", 0.3406, 0.2133, 0.3736], ["V", "1a", 0.9688, 0.6927, 0.5639], ["O", "1a", 0.1274, 0.277, 0.6838], ["O", "1a", 0.1777, 0.6304, 0.2644], ["O", "1a", 0.4741, 0.1386, 0.0553], ["O", "1a", 0.4928, 0.7565, 0.5475], ["O", "1a", 0.892, 0.1128, 0.3434], ["O", "1a", 0.9295, 0.7655, 0.857]], "relaxed_in": "r²SCAN+U (U = 1 eV on V)", "starting_structure": "a calculated one from the Alexandria database"}, "ground_state": {"method": "r²SCAN+U", "program": "dft", "energy_above_hull_meV_per_atom": 67, "band_gap_eV": 1.1, "magnetic_order": "antiferromagnetic"}, "run_times": {"this_property": ["HSE06 single point with band energies (18 atoms, 36 k-points, bands at 7 k-points, spin-polarised): 70 s on 16 vCPUs (AMD EPYC)."]}}